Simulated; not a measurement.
{"formula": "Sr3MgGa2", "space_group": "P4/mmm", "property": "relaxed structure and formation energy", "method": {"name": "r²SCAN", "program": "dft", "known_error": "On alloys and other crystals with few anions or none in our tests, it missed measured formation enthalpies by 0.05 eV per atom and volumes by 1.5% on average. Its competing phases and elements may have used any of our builds. Put on one zero, their energies agreed within 0.13 meV per atom in nine of ten, but about one magnetic run in fifty ended in another state."}, "notes": ["A learned potential took the relaxation's first steps, and DFT finished it. No distortion of lower symmetry was looked for, except any that an order of spins or orbitals brings, so the crystal may be unstable against one.", "The hull is built from a list of measured and predicted phases of these elements, in the same method. Most of those were relaxed by a learned potential and then loosely by DFT, which in a few left the potential's cell as it was.", "The states at the Fermi level are averaged over about 0.1 eV.", "A label such as Sr1 counts that element's sites, in the structure's order.", "The formation energy is relative to fcc Sr (ferromagnetic in r²SCAN, unlike the real metal; the moments lower that metal by about 8 meV per Sr atom), hcp Mg and α-Ga.", "Our list of phases has no other structure of this formula, so none was compared."], "values": {"formation_energy_eV_per_atom": -0.282, "energy_above_hull_meV_per_atom": 89, "cohesive_energy_eV_per_atom": 2.41, "band_gap_eV": 0.0, "states_at_fermi_level_per_eV_per_atom": 0.63, "unenhanced_sommerfeld_coefficient_mJ_per_K2_per_mol_of_atoms": 1.47, "density_g_per_cm3": 3.75, "volume_Å3_per_atom": 31.52, "magnetic_order": "none", "dimensions_of_bonding": 3, "is_polar": false, "nearest_neighbours_Å": {"Sr–Ga": 3.33, "Sr–Mg": 3.66}, "neighbours": {"Sr1": "8 Ga at 3.38 Å and 6 Sr (2 at 3.77 and 4 at 3.92 Å)", "Sr2": "4 Ga at 3.33 Å, 4 Mg at 3.66 Å and 5 Sr (1 at 3.77 and 4 at 3.92 Å)", "Mg": "8 Sr at 3.66 Å", "Ga": "8 Sr (4 at 3.33 and 4 at 3.38 Å)"}, "shortest_distances_of_other_pairs_Å": {"Ga–Ga": 3.86, "Mg–Mg": 3.92}, "lowest_mixture_of_other_formulas": [{"formula": "Sr8Ga7", "space_group": "P2_13", "share_of_atoms": 0.714, "formation_energy_eV_per_atom": -0.481, "structure_is_from": "the Materials Project"}, {"formula": "SrMg2", "space_group": "P6_3/mmc", "share_of_atoms": 0.25, "formation_energy_eV_per_atom": -0.111, "structure_is_from": "the Materials Project"}, {"formula": "Sr", "share_of_atoms": 0.036}], "energy_above_that_mixture_meV_per_atom": 89}, "structure": {"cell": {"a": 3.921, "c": 12.303}, "sites": [["Sr", "1a", 0, 0, 0], ["Sr", "2g", 0, 0, 0.3064], ["Mg", "1d", 0.5, 0.5, 0.5], ["Ga", "2h", 0.5, 0.5, 0.1568]], "relaxed_in": "r²SCAN", "before_relaxation": {"source": "a calculated one from the Alexandria database", "space_group": "P4/mmm", "cell": {"a": 3.952, "c": 12.216}, "sites": [["Sr", "1a", 0, 0, 0], ["Sr", "2g", 0, 0, 0.309], ["Mg", "1d", 0.5, 0.5, 0.5], ["Ga", "2h", 0.5, 0.5, 0.1554]]}}, "notes_on_the_results": {"notes": ["No moments survive from a start with parallel spins."]}, "run_times": {"relaxation_and_ground_state": ["The learned potential PET-MAD, first guess at the structure, which DFT may not use (6 atoms): 13 s on 4 vCPUs (AMD EPYC).", "r²SCAN single point, 4 runs (6 atoms): from 7 s (243 k-points, light settings) to 11 s (243 k-points, spin-polarised, light settings) on 4 vCPUs (AMD EPYC), summing to 38 s.", "r²SCAN relaxation (6 atoms, 196 k-points, 5 steps): 11 s on 4 vCPUs (AMD EPYC).", "r²SCAN single point with band energies (6 atoms, 256 k-points, bands at 126 k-points): 12 s on 4 vCPUs (AMD EPYC).", "Together these used 4.9 vCPU-minutes."]}}